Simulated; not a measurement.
{"formula": "PtPb", "space_group": "P6_3/mmc", "property": "relaxed structure and ground state", "method": {"name": "PBE0", "program": "dft", "in_general": "The crystal is relaxed with density functional theory in a plane-wave PAW code, using PBE0, a hybrid functional with a quarter of exact exchange, with spin. DFT starts from a learned potential's guess (PET-MAD or PET-OMat) where that lies near the starting structure, and from the starting structure too where the guess goes far. A few collinear magnetic orders are tried wherever a moment survives, and the relaxation keeps the starting symmetry unless such an order lowers it. All this is at 0 K, for perfectly ordered crystals, without zero-point energy, spin–orbit coupling, a Hubbard U or long-range dispersion forces. Here r²SCAN relaxes each crystal first and searches its magnetic orders. PBE0 then relaxes it again on a coarser k-mesh, and its energy is corrected to the usual mesh by the change that r²SCAN shows between the two. In HSE06, where we tested it, that leaves an error of about 2 meV per atom in an insulator, and up to 20 in a metal. Where both functionals give a crystal no moments and a gap of over 0.15 eV, and r²SCAN shows that the coarser mesh displaces its structure, that is corrected in the same way."}, "notes": ["PBE0 began from r²SCAN's result, and ran on a coarser k-mesh. Its energy is corrected to the usual mesh by the change that r²SCAN shows between the two, which in a metal leaves it uncertain by 5 to 20 meV per atom."], "structure": {"cell": {"a": 4.307, "c": 5.495}, "sites": [["Pt", "2a", 0, 0, 0], ["Pb", "2c", "1/3", "2/3", 0.25]], "relaxed_in": "PBE0", "starting_structure": "a calculated one from the Materials Project", "before_relaxation": {"space_group": "P6_3/mmc", "cell": {"a": 4.327, "c": 5.525}, "sites": [["Pt", "2a", 0, 0, 0], ["Pb", "2c", "1/3", "2/3", 0.25]]}}, "values": {"volume_Å3_per_atom": 22.07, "density_g_per_cm3": 15.14, "formation_energy_eV_per_atom": -0.363, "band_gap_eV": 0.0, "magnetic_order": "none"}, "notes_on_the_results": {"notes": ["Relaxed PtPb: space group P6_3/mmc, 4 atoms in the primitive cell, 22.07 Å³ per atom, 15.14 g/cm³", "Neighbours: Pt has 2 Pt at 2.75 Å and 6 Pb at 2.84 Å. Pb has 6 Pt at 2.84 Å. The shortest Pb–Pb distance is 3.71 Å.", "Formation energy: −0.363 eV per atom, from fcc Pt (space group Fm-3m, ferromagnetic in the lowest state that our search found in PBE0, unlike the real metal) and fcc Pb (space group Fm-3m).", "Magnetism: no moments. No lower state with moments came from a search in r²SCAN, or from a start with high spins in PBE0.", "r²SCAN had relaxed the crystal to 22.32 Å³ per atom.", "Band gap (PBE0): none, so it is a metal."]}, "run_times": {"this_calculation": ["r²SCAN single point, 6 runs (4 atoms): from 4 s (448 k-points, spin-polarised, light settings) to 9 s (3,072 k-points) on 4 vCPUs, summing to 32 s.", "r²SCAN relaxation, 2 runs (4 atoms, 4 steps): 5 s (567 k-points) and 9 s (2,700 k-points) on 4 vCPUs (AMD EPYC).", "PBE0 single point, 3 runs (4 atoms, 294 k-points): from 39 s to 1.8 min (spin-polarised) on 16 vCPUs, summing to 3.3 min.", "PBE0 relaxation (4 atoms, 294 k-points, 5 steps): 2.0 min on 16 vCPUs (Intel Xeon).", "Together these used 88 vCPU-minutes."]}}